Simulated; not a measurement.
{"title": "On ScF₃(100) at its fivefold site, one Sc atom takes 2 CH₃ in exchange for the surface's halide", "sort": "ligand exchange", "process": "A model of a step in thermal atomic layer etching. Materials and reagents are varied systematically, so this pair needn't be a known or workable etch.", "surface": "ScF₃(100) at its fivefold site. The reacting atom is one of the top Sc atoms, chosen for its low coordination. It starts with 5 F as neighbours, of which no F is terminal.", "notation": "Each energy is that of its equation's right side less the left, so it's negative where energy is released. What isn't in square brackets is a gas.", "series": [{"series": "On fluorides and fluorinated surfaces, a metal atom takes 2 CH₃ in exchange for the surface's halide", "what_changes": "the surface", "here": "ScF₃(100) at its fivefold site"}, {"series": "On ScF₃(100) at its fivefold site, one Sc atom takes 2 of an anionic ligand in exchange for the surface's halide", "what_changes": "the ligand", "here": "CH₃"}, {"series": "On ScF₃(100) at its fivefold site, one Sc atom takes one CH₃ after another", "what_changes": "their number", "here": 2}], "method": {"slab": "The slab was cut from the crystal, at r²SCAN+rVV10's lattice, as a stoichiometric and nonpolar one whose ending the learned potential PET-MAD chose. Both its sides were relaxed in r²SCAN+rVV10 before its lowest atoms were held. For this record DFT relaxed all but the 35 held atoms of the slab's 120 (Sc₃₀F₉₀), in a periodic cell of 12.72 by 12.72 Å at 90° (1.62 nm²) that is 32.5 Å high.", "dft": "Plane-wave PAW DFT in our DFT code, with a cutoff of 570 eV (around which the plane waves fade out), the Γ point alone, Gaussian smearing of 0.02 eV and a dipole correction. Each gas is one molecule in a box, at the same cutoff. Structures were converged on r²SCAN+rVV10's own forces, to 0.03 eV/Å unless a doubt says otherwise, by our optimiser, in which a learned potential only chooses the next point. Each energy is then a single point with a search for lower electronic states, magnetic ones included. The values in HSE06-D3(BJ), rev-vdW-DF2, RPBE and ωB97M-V are such single points on r²SCAN+rVV10's structures, and not those methods' own minima or saddles. RPBE has no dispersion term, so can put a state that dispersion binds, as it does a large adsorbed molecule, far too high.", "search": "Each changed surface was searched with the potential PET-MAD-S 1.6, learned from r²SCAN without spin, with D3(BJ) added, in 144 to 528 relaxations from random starts, short hot dynamics, ligands placed anew and hops of anions. Only forms in which every ligand is whole and bonded to the reacting atom, and no other metal atom has moved by over 1.6 Å, were counted. Those counts include a deeper search, from new starts and with more moves of anions, for the surface with 2 CH₃ on its Sc atom and 2 F fewer and the surface without its Sc atom and 3 F. For the surface with 2 CH₃ on its Sc atom and 2 F fewer, DFT also relaxed a form that was found from another start. The vacancy was also searched without the limit on moves. More starts were then made from these states' forms and their relatives' (with other ligands, or more or fewer, on this slab or a like one), and most were first relaxed and ranked with a second learned potential. Such a start led DFT to the given form of [the surface with 1 CH₃ on its Sc atom and 1 F fewer], [the surface without its Sc atom and 3 F] and [the surface without its Sc atom and 3 F, with its other metal atoms free to change sites]. This record's counts and times leave out that ranking, and the starts that weren't kept. Molecules' shapes and spins were searched with the learned potential OrbMol-v2. DFT relaxed the lowest one or few of each, and its own lowest is given. A lower form may exist.", "crystal": "The bulk crystal is ScF₃ in the space group Pm-3m, relaxed in r²SCAN+rVV10, with a 5×5×5 mesh of k-points."}, "known_errors": ["This sort missed our check against the temperatures at which chlorosilanes and TiCl₄ begin to etch fluoride powders, which tests only an order. Over 17 cases, the energy of an atom's whole removal from one flat face in r²SCAN+rVV10 put 28 of 38 like pairs (74%) in the measured order, where the mark was 75% and chance gives 50%. Those cases rest on seven slabs, and no other ligand or sort of surface was tested.", "A search with twice the effort and another seed led DFT to a form of one of the changed surfaces over 0.1 eV lower in 11 of 46 repeated cases (by up to 1.33 eV). Those repeats were made without any deeper search. On halides, slabs with 1.5 to 2.1 times the atoms changed 12 cases' energies by 0.076 eV on average (2.1% of their mean size), and by at most 0.22. VASP, on the same structures and where it found the same total moments, changed 26 cases' energies by 0.035 eV on average (1.3% of their mean size), and by at most 0.18. A finer k-mesh changed 24 cases' energies by 0.007 eV on average (0.2% of their mean size), and by at most 0.08.", "With two or more ligands on the atom, one search alone can miss a far lower form. ", "Molecules and crystals passed our check of the changes between like cases, against measured or tabulated enthalpies, which include the vibrations that these energies lack. r²SCAN+rVV10's mean errors, with their shares of the enthalpies' mean size, were 0.17 eV (5%) for 19 sublimations of halides, 0.10 eV (9%) for 13 gaseous dimers and adducts, 0.31 eV (33%) for 9 gas reactions that each exchange two to four F for Cl (half of it from InF₃ alone) and 0.33 eV (35%) for 4 reactions that form gaseous acetylacetonates. In the first two groups its values mostly lie above the enthalpies. On r²SCAN+rVV10's structures the four shares were 4, 8, 50 and 52% in HSE06-D3(BJ); 11, 10, 39 and 46% in rev-vdW-DF2; 43, 42, 41 and 53% in RPBE; 4, 5, 35 and 24% in ωB97M-V.", "Energies are electronic ones, extrapolated to no smearing, with no zero-point, thermal or entropy terms and no spin–orbit coupling. They hold for this slab and coverage, and the slab's size wasn't varied for this case.", "These are differences between minima. No barrier was calculated, nor any decomposition of the ligands, and each gas is the one written molecule, though some would condense or form larger ones."], "doubts": ["Some of these results are doubtful; see the notes after them."], "values": [{"quantity": "energy to take up the last ligand from its acid", "definition": "[the surface with 1 CH₃ on its Sc atom and 1 F fewer] + CH₄ → [the surface with 2 CH₃ on its Sc atom and 2 F fewer] + HF", "eV": {"r²SCAN+rVV10": 2.72, "HSE06-D3(BJ)": 2.57, "rev-vdW-DF2": 2.63, "RPBE": 2.68, "ωB97M-V": 2.67}, "agreement": "The 4 methods with dispersion agree on the sign, and span 0.15 eV, or 6% of r²SCAN+rVV10's value. RPBE, without dispersion, has the same sign as r²SCAN+rVV10."}, {"quantity": "energy for the atom to leave with its ligands", "definition": "[the surface with 2 CH₃ on its Sc atom and 2 F fewer] → [the surface without its Sc atom and 3 F] + ScF(CH₃)₂", "eV": {"r²SCAN+rVV10": 4.89, "HSE06-D3(BJ)": 5.13, "rev-vdW-DF2": 4.51, "RPBE": 3.61, "ωB97M-V": 4.89}, "agreement": "The 4 methods with dispersion agree on the sign, and span 0.62 eV, or 13% of r²SCAN+rVV10's value. RPBE, without dispersion, has the same sign as r²SCAN+rVV10."}, {"quantity": "energy for the atom to leave as its plain halide", "definition": "[the starting surface] → [the surface without its Sc atom and 3 F] + ScF₃", "eV": {"r²SCAN+rVV10": 5.04, "HSE06-D3(BJ)": 5.53, "rev-vdW-DF2": 4.78, "RPBE": 4.57, "ωB97M-V": 5.09}, "agreement": "The 4 methods with dispersion agree on the sign, and span 0.75 eV, or 15% of r²SCAN+rVV10's value. RPBE, without dispersion, has the same sign as r²SCAN+rVV10."}, {"quantity": "energy of the whole removal from this site", "definition": "[the starting surface] + 2 CH₄ → [the surface without its Sc atom and 3 F] + ScF(CH₃)₂ + 2 HF", "eV": {"r²SCAN+rVV10": 10.42, "HSE06-D3(BJ)": 10.66, "rev-vdW-DF2": 10.06, "RPBE": 9.79, "ωB97M-V": 10.31}, "agreement": "The 4 methods with dispersion agree on the sign, and span 0.60 eV, or 6% of r²SCAN+rVV10's value. RPBE, without dispersion, has the same sign as r²SCAN+rVV10."}, {"quantity": "energy of the vacancy's healing", "definition": "[the surface without its Sc atom and 3 F] → [the surface without its Sc atom and 3 F, with its other metal atoms free to change sites]", "eV": {"r²SCAN+rVV10": -0.47, "HSE06-D3(BJ)": -0.46, "rev-vdW-DF2": -0.44, "ωB97M-V": -0.5}}, {"quantity": "energy of the whole removal from the bulk crystal", "definition": "[one Sc atom's share of the bulk crystal] + 2 CH₄ → ScF(CH₃)₂ + 2 HF", "eV": {"r²SCAN+rVV10": 9.14, "HSE06-D3(BJ)": 8.83, "rev-vdW-DF2": 8.55, "RPBE": 7.7, "ωB97M-V": 9.0}, "agreement": "The 4 methods with dispersion agree on the sign, and span 0.59 eV, or 6% of r²SCAN+rVV10's value. RPBE, without dispersion, has the same sign as r²SCAN+rVV10."}, {"quantity": "energy to take up the last ligand from another reagent", "definition": "[the surface with 1 CH₃ on its Sc atom and 1 F fewer] + Al(CH₃)₃ → [the surface with 2 CH₃ on its Sc atom and 2 F fewer] + AlF(CH₃)₂", "eV": {"r²SCAN+rVV10": 0.55, "HSE06-D3(BJ)": 0.53, "rev-vdW-DF2": 0.52, "ωB97M-V": 0.56}}, {"quantity": "energy of the whole removal from this site by that reagent", "definition": "[the starting surface] + 2 Al(CH₃)₃ → [the surface without its Sc atom and 3 F] + ScF(CH₃)₂ + 2 AlF(CH₃)₂", "eV": {"r²SCAN+rVV10": 6.08, "HSE06-D3(BJ)": 6.58, "rev-vdW-DF2": 5.86, "RPBE": 5.67, "ωB97M-V": 6.08}, "agreement": "The 4 methods with dispersion agree on the sign, and span 0.72 eV, or 12% of r²SCAN+rVV10's value. RPBE, without dispersion, has the same sign as r²SCAN+rVV10."}], "notes": ["In the search for the surface with 1 CH₃ on its Sc atom and 1 F fewer, the learned potential met a form 0.25 eV below the given one, in which a ligand was no longer bonded to the reacting atom, and which DFT didn't calculate. That form was passed over, so the state may be metastable.", "In the search for the surface with 2 CH₃ on its Sc atom and 2 F fewer, the learned potential met a form 2.56 eV below the given one, in which a ligand broke up or bonded to another atom than a metal's, and which DFT didn't calculate. That potential is unreliable where electrons pass to such a metal: it put a hydride on ZrF₄ 2.2 eV lower with its H moved to an F, which in r²SCAN+rVV10 is 2.7 eV higher.", "With 2 CH₃, a form with a ligand on a neighbouring atom may lie lower.", "The energies of leaving and removal are to the vacancy at the atom's own site. Adding the energy of healing gives them once its neighbours have moved. The healed form includes a wider rearrangement of the slab."], "states": {"about": "All of these are r²SCAN+rVV10's, unless a key names another method. An atom's number is its place in the cell, and a bonded neighbour is any atom within about 1.3 times the sum of the covalent radii. A slab's gap and edges are those of the whole thin slab at its k-points, surface states and underside included, so they aren't the material's own. Where a molecule has no bound empty level, its LUMO is a state of its box. The dipole is the whole cell's, and is positive where its positive end is on top. Numbers differ from state to state. Positions are those of the reacting atom, its ligands and their bonded neighbours, or of the atoms around a vacancy, with the vacuum along +z.", "each": [{"state": "the starting surface", "formula": "Sc₃₀F₉₀", "bonded_neighbours_Å": {"Sc23": "F70 1.92, F97 1.98, F98 1.99, F99 1.99, F92 1.99"}, "bonds_that_tie_it_to_the_surface_Å": {"Sc23": [1.92, 1.98, 1.99, 1.99, 1.99]}, "bader_charges_e": {"Sc23": 2.27}, "gap_eV": {"r²SCAN+rVV10": 5.96, "HSE06-D3(BJ)": 7.66}, "band_edges_from_the_vacuum_eV": {"r²SCAN+rVV10": {"highest_filled": -10.08, "lowest_empty": -4.12}, "HSE06-D3(BJ)": {"highest_filled": -11.18, "lowest_empty": -3.52}}, "dipole_e_Å": 0.01, "positions_Å": "Sc23 8.91 1.27 15.91; F70 8.82 1.41 13.99; F92 10.78 0.63 16.08; F97 9.55 3.12 16.28; F98 7.06 1.87 16.30; F99 8.31 -0.61 16.11"}, {"state": "the surface with 1 CH₃ on its Sc atom and 1 F fewer", "formula": "Sc₃₀CH₃F₈₉", "other_starts_relaxed_by_dft_lie_higher_by_eV": [0.07, 0.5, 0.83], "bonded_neighbours_Å": {"Sc23": "F70 2.00, F92 2.01, F97 2.01, F111 2.12, F98 2.18, C120 2.38"}, "bonds_that_tie_it_to_the_surface_Å": {"Sc23": [2.0, 2.01, 2.01, 2.12, 2.18]}, "ligands'_bonds_to_metal_atoms_Å": ["CH₃: C120–Sc22 2.65, C120–Sc23 2.38"], "rise_from_its_starting_place_Å": -0.03, "bader_charges_e": {"Sc23": 2.21, "C120": -0.58, "sum over the ligands": -0.58}, "gap_eV": {"r²SCAN+rVV10": 3.28, "HSE06-D3(BJ)": 4.51}, "dipole_e_Å": 0.69}, {"state": "the surface with 2 CH₃ on its Sc atom and 2 F fewer", "formula": "Sc₃₀C₂H₆F₈₈", "other_starts_relaxed_by_dft_lie_higher_by_eV": [0.77, 0.78, 0.78, 0.85], "bonded_neighbours_Å": {"Sc23": "F110 2.00, F96 2.00, F91 2.00, F97 2.02, C119 2.41, C123 2.71"}, "bonds_that_tie_it_to_the_surface_Å": {"Sc23": [2.0, 2.0, 2.0, 2.02]}, "ligands'_bonds_to_metal_atoms_Å": ["CH₃: C119–Sc23 2.41, C119–Sc24 2.38", "CH₃: C123–Sc22 2.34, C123–Sc23 2.71"], "rise_from_its_starting_place_Å": -0.03, "bader_charges_e": {"Sc23": 2.19, "C119": -0.6, "C123": -0.56, "sum over the ligands": -1.19}, "gap_eV": {"r²SCAN+rVV10": 3.34, "HSE06-D3(BJ)": 4.61}, "band_edges_from_the_vacuum_eV": {"r²SCAN+rVV10": {"highest_filled": -6.59, "lowest_empty": -3.25}, "HSE06-D3(BJ)": {"highest_filled": -7.2, "lowest_empty": -2.59}}, "dipole_e_Å": 0.79, "positions_Å": "Sc22 10.24 5.42 16.07; Sc23 8.65 0.78 15.88; Sc24 7.60 -2.41 16.02; F91 10.59 0.27 15.91; F96 6.86 1.63 16.13; F97 7.94 -0.80 14.83; F110 8.86 1.47 14.02; C119 8.23 -0.80 17.65; H120 9.27 -0.60 17.97; H121 7.95 -1.65 18.30; H122 7.59 0.00 18.04; C123 9.47 3.27 16.57; H124 8.65 3.28 15.85; H125 10.34 2.69 16.26; H126 9.14 3.07 17.59"}, {"state": "CH₄", "formula": "CH₄", "bonded_neighbours_Å": {"H1": "C2 1.09"}, "bader_charges_e": {"H1": -0.01, "C2": 0.02}}, {"state": "HF", "formula": "HF", "bonded_neighbours_Å": {"H1": "F2 0.92"}, "bader_charges_e": {"H1": 0.72, "F2": -0.72}}, {"state": "the surface without its Sc atom and 3 F", "formula": "Sc₂₉F₈₇", "other_starts_relaxed_by_dft_lie_higher_by_eV": [0.4, 0.5, 0.79], "bonded_neighbours_Å": {"Sc13": "F39 1.91, F69 2.00, F68 2.00, F70 2.00, F61 2.01", "Sc25": "F100 1.99, F109 2.03, F77 2.04, F90 2.04, F99 2.08, F101 2.21", "Sc23": "F97 2.00, F108 2.01, F95 2.02, F71 2.03, F92 2.11, F96 2.16", "Sc24": "F74 1.98, F98 2.00, F94 2.00, F108 2.13, F97 2.13, F99 2.14", "Sc28": "F86 2.00, F105 2.01, F106 2.03, F89 2.04, F109 2.11, F100 2.14", "F95": "Sc23 2.02, Sc22 2.11", "F90": "Sc25 2.04, Sc29 2.09"}, "gap_eV": {"r²SCAN+rVV10": 5.6, "HSE06-D3(BJ)": 7.32}, "dipole_e_Å": 0.18, "positions_Å": "Sc13 8.92 1.25 11.89; Sc23 7.74 -3.77 15.88; Sc24 6.18 -6.68 15.83; Sc25 3.96 2.60 15.89; Sc28 1.01 4.07 15.81; F90 2.55 1.25 15.30; F95 9.05 -5.18 15.27"}, {"state": "ScF(CH₃)₂", "formula": "ScC₂H₆F", "bonded_neighbours_Å": {"Sc1": "F2 1.84, C3 2.18, C7 2.18"}, "bader_charges_e": {"Sc1": 1.97, "F2": -0.73, "C3": -0.55, "C7": -0.55}, "homo_lumo_gap_eV": {"r²SCAN+rVV10": 3.36, "HSE06-D3(BJ)": 4.18}, "positions_Å": "Sc1 8.83 7.06 7.73; F2 9.64 6.52 6.17; C3 6.65 7.12 7.75; H4 6.26 7.15 8.78; H5 6.31 8.04 7.26; H6 6.15 6.29 7.24; C7 9.72 8.74 8.79; H8 9.32 8.84 9.81; H9 10.82 8.72 8.87; H10 9.47 9.67 8.27"}, {"state": "ScF₃", "formula": "ScF₃", "bonded_neighbours_Å": {"Sc1": "F3 1.84, F4 1.84, F2 1.84"}, "bader_charges_e": {"Sc1": 2.16, "F4": -0.72}}, {"state": "the surface without its Sc atom and 3 F, with its other metal atoms free to change sites", "formula": "Sc₂₉F₈₇", "other_starts_relaxed_by_dft_lie_higher_by_eV": [0.77, 0.79, 0.99, 1.0, 1.0, 1.1, 1.26], "bonded_neighbours_Å": {"Sc29": "F69 1.92, F96 1.96, F97 2.02, F91 2.02, F95 2.12", "F95": "Sc22 2.11, Sc29 2.12", "F69": "Sc29 1.92, Sc13 2.10", "F97": "Sc29 2.02, Sc23 2.17", "F96": "Sc29 1.96, Sc25 2.12", "F91": "Sc29 2.02, Sc26 2.12", "Sc26": "F81 1.95, F103 2.03, F104 2.04, F98 2.08, F109 2.09, F91 2.12", "Sc21": "F63 1.96, F105 2.04, F93 2.07, F107 2.10, F108 2.10, F92 2.10"}, "gap_eV": {"r²SCAN+rVV10": 5.53, "HSE06-D3(BJ)": 7.13}, "dipole_e_Å": 1.14}, {"state": "Al(CH₃)₃", "formula": "AlC₃H₉", "bonded_neighbours_Å": {"Al1": "C2 1.95, C10 1.95, C6 1.95"}, "bader_charges_e": {"Al1": 2.35, "C10": -0.75}}, {"state": "AlF(CH₃)₂", "formula": "AlC₂H₆F", "bonded_neighbours_Å": {"Al1": "F2 1.66, C3 1.94, C7 1.94"}, "bader_charges_e": {"Al1": 2.41, "F2": -0.89, "C7": -0.77}}]}, "notes_on_the_results": {"doubts": ["In the surface without its Sc atom and 3 F, 3 atoms that lay over 6 Å from the site have moved by over 0.9 Å, so its energy includes a wider rearrangement, and may depend on the cell.", "Against the bulk crystal the vacancy costs 1.28 eV in r²SCAN+rVV10 but 1.83 in HSE06-D3(BJ), so its form may be peculiar to the former."]}, "run_times": ["r²SCAN+rVV10 relaxation in our DFT code, with the learned potential PET-MAD choosing the steps, 24 runs (116 to 126 atoms): 44 to 368 s each on 16 vCPUs (AMD EPYC, AMD EPYC 9755, Intel Xeon).", "r²SCAN+rVV10 single point in our DFT code, with a search for lower electronic states, 24 runs (116 to 126 atoms): 87 to 336 s each on 16 vCPUs (AMD EPYC, AMD EPYC 9755, Intel Xeon).", "search for low forms with the learned potential PET-MAD and D3(BJ), 5 runs (116 to 126 atoms): 1,060 to 2,608 s each on 16 vCPUs (AMD EPYC, Intel Xeon).", "search for low forms with the learned potential PET-MAD and D3(BJ), 3 runs (116 to 120 atoms): 1,536 to 3,007 s each on 32 vCPUs (AMD EPYC).", "rev-vdW-DF2 single point in our DFT code, with a search for lower electronic states, 5 runs (116 to 126 atoms): 55 to 161 s each on 16 vCPUs (AMD EPYC, AMD EPYC 9755).", "RPBE single point in our DFT code, with a search for lower electronic states, 5 runs (116 to 126 atoms): 38 to 135 s each on 16 vCPUs (AMD EPYC, AMD EPYC 9755).", "HSE06-D3(BJ) single point in our DFT code, with a search for lower electronic states, 5 runs (116 to 126 atoms): 18 to 47 s each on one H100.", "ωB97M-V single point in our DFT code, with a search for lower electronic states (120 atoms): 54 s on one H200.", "ωB97M-V single point in our DFT code, with a search for lower electronic states, 4 runs (116 to 126 atoms): 52 to 58 s each on one H100.", "search for a molecule's low forms with the learned potential OrbMol-v2, 6 runs (2 to 13 atoms): 12 to 22 s each on 8 vCPUs (AMD EPYC).", "r²SCAN+rVV10 relaxation of a molecule in our DFT code, with the learned potential OrbMol-v2 choosing the steps, 6 runs (2 to 13 atoms): 12 to 40 s each on 16 vCPUs (AMD EPYC, Intel Xeon).", "r²SCAN+rVV10 single point of a molecule in our DFT code, with a search for lower electronic states, 6 runs (2 to 13 atoms): 32 to 303 s each on 8 vCPUs (AMD EPYC, Intel Xeon).", "rev-vdW-DF2 single point of a molecule in our DFT code, with a search for lower electronic states, 6 runs (2 to 13 atoms): 18 to 122 s each on 8 vCPUs (AMD EPYC, Intel Xeon).", "RPBE single point of a molecule in our DFT code, with a search for lower electronic states, 6 runs (2 to 13 atoms): 9 to 89 s each on 8 vCPUs (AMD EPYC, Intel Xeon).", "HSE06-D3(BJ) single point of a molecule in our DFT code, with a search for lower electronic states, 6 runs (2 to 13 atoms): 19 to 120 s each on 8 vCPUs (AMD EPYC, Intel Xeon).", "ωB97M-V single point of a molecule in our DFT code, with a search for lower electronic states, 3 runs (2 to 5 atoms): 60 to 72 s each on 8 vCPUs (AMD EPYC).", "a run of our DFT code that needed more memory, 3 runs (10 to 13 atoms): 31 to 207 s each on 8 vCPUs (AMD EPYC, Intel Xeon).", "ωB97M-V single point of a molecule in our DFT code, with a search for lower electronic states (10 atoms): 141 s on 16 vCPUs (Intel Xeon).", "ωB97M-V single point of a molecule in our DFT code, with a search for lower electronic states, 2 runs (10 to 13 atoms): 19 s each on one H200.", "r²SCAN+rVV10 single point of the bulk crystal in our DFT code, with a search for lower electronic states (4 atoms): 5 s on 16 vCPUs (AMD EPYC).", "rev-vdW-DF2 single point of the bulk crystal in our DFT code, with a search for lower electronic states (4 atoms): 4 s on 16 vCPUs (AMD EPYC).", "RPBE single point of the bulk crystal in our DFT code, with a search for lower electronic states (4 atoms): 5 s on 16 vCPUs (AMD EPYC).", "HSE06-D3(BJ) single point of the bulk crystal in our DFT code, with a search for lower electronic states (4 atoms): 13 s on one H200.", "ωB97M-V single point of the bulk crystal in our DFT code, with a search for lower electronic states (4 atoms): 16 s on one H200."]}